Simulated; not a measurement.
{"formula": "HfO2", "space_group": "Pca2_1", "property": "a dopant's or impurity's charge states, levels and formation energy", "of": {"defect": "N on O's site", "site": ["O", "4a", 0.1329, 0.4299, 0.3604]}, "series": ["Guests on O's site in HfO2 (Pca2_1)", "N on O's site in different crystals"], "results": {"r²SCAN": {"method": {"name": "r²SCAN supercell at one k-point, searched from several starting structures in PBEsol, corrected for its size, and set against HSE06's band edges, with the energies of the states that are stable or nearly so from a larger supercell of 192 atoms", "program": "VASP 6.6.1 for the supercells and the alignment of the band edges, and our DFT code for the host's permittivities, gap in HSE06 and competing phases, with our own scripts for the search, the relaxations and the size correction", "known_error": "As it's run here, 23 levels of single acceptors were 0.20 eV from measured ones on average, or 48% of their mean depth, and mostly too deep. It gave no value for 1 more, which may be the harder ones. The tests of the method as it's run here weren't blind: the calculation, and our rules for which values count, were refined after results on those cases had been seen, though nothing was fitted to them. With earlier builds and no larger supercell, a blind test missed our pass mark on 15 acceptors, whose depths were 0.20 eV from measured ones on average (75% of the mean depth), and mostly too large. Formation energies were checked only for 8 interstitial 3d metals in Si, and were 0.43 eV (16%) from measured ones on average, and mostly too low.", "formation_energies": "They are VASP's, all raised by 0.03 eV, which is our DFT code's difference from it on single points at a charge of −1, each with its own elements. That is because VASP's PAW files here are lighter. At a charge of +5 the shifted energy still lies about 0.26 eV above our DFT code's."}, "values": {"host_band_gap_in_HSE06_eV": 6.08, "stable_charges": [5, 4, 3, 2, 0, -1], "further_charges_may_be_stable": true, "transition_levels": [{"charges": "+5/+4", "above_valence_band_eV": 0.04, "below_conduction_band_eV": 6.05}, {"charges": "+4/+3", "above_valence_band_eV": 0.79, "below_conduction_band_eV": 5.29}, {"charges": "+3/+2", "above_valence_band_eV": 1.29, "below_conduction_band_eV": 4.79}, {"charges": "+2/0", "above_valence_band_eV": 1.58, "below_conduction_band_eV": 4.51}, {"charges": "0/-1", "above_valence_band_eV": 2.32, "below_conduction_band_eV": 3.76}], "formation_energy_with_fermi_level_at_valence_band_top_eV": {"+5": -3.03, "+4": -2.99, "+3": -2.2, "+2": -0.91, "+1": 0.71, "0": 2.25, "-1": 4.57}, "formation_energy_with_fermi_level_in_mid_gap_eV": 1.53, "growth_for_these_energies": {"favours_the_defect": "most", "chemical_potentials_from_elements_at_0_K_eV": {"N": -1.03, "O": -4.07}, "in_equilibrium_with": ["N₂ gas at 1000 K and 1 bar", "solid Hf₃O₃N₂ from our own calculations"]}, "unpaired_electrons": {"+5": 0, "+4": 1, "+3": 0, "+2": 1, "0": 1, "-1": 0}}, "bader_charges": {"method": "Bader's partition of r²SCAN's density in our DFT code, on VASP's structures and spins, in units of e. They are usually much smaller than formal charges.", "by_the_cell's_charge": {"+5": {"guest": 0.37, "atom_that_it_replaces": -1.36, "nearest_neighbours": [{"element": "O", "count": 2, "mean_charge": -0.72, "in_the_perfect_crystal": -1.36}]}, "+4": {"guest": 0.05, "atom_that_it_replaces": -1.36, "nearest_neighbours": [{"element": "O", "count": 2, "mean_charge": -0.79, "in_the_perfect_crystal": -1.36}]}, "+3": {"guest": -0.28, "atom_that_it_replaces": -1.36, "nearest_neighbours": [{"element": "O", "count": 2, "mean_charge": -0.91, "in_the_perfect_crystal": -1.36}]}, "+2": {"guest": -0.53, "atom_that_it_replaces": -1.36, "nearest_neighbours": [{"element": "O", "count": 1, "mean_charge": -0.89, "in_the_perfect_crystal": -1.36}]}, "0": {"guest": -1.3, "atom_that_it_replaces": -1.36, "nearest_neighbours": [{"element": "Hf", "count": 3, "mean_charge": 2.7, "in_the_perfect_crystal": 2.74}]}, "−1": {"guest": -1.71, "atom_that_it_replaces": -1.36, "nearest_neighbours": [{"element": "Hf", "count": 3, "mean_charge": 2.66, "in_the_perfect_crystal": 2.74}]}}}, "second_code": {"method": "Our DFT code repeated the stable states in r²SCAN as single points on VASP's structures and spins, with its own PAW files and its own energies of the elements. It then searched each for a lower electronic state, with the spin free and the atoms held. The structures, the band edges, any change in a larger supercell and any hydrogen-like estimate are taken from the first calculation, so those aren't checked.", "levels_above_valence_band": {"(+5/+4)": {"VASP_eV": 0.04, "dft_eV": 0.12, "difference_as_percent_of_the_gap": 1.4}, "(+4/+3)": {"VASP_eV": 0.79, "dft_eV": 0.88, "difference_as_percent_of_the_gap": 1.4}, "(+3/+2)": {"VASP_eV": 1.29, "dft_eV": 1.36, "difference_as_percent_of_the_gap": 1.1}, "(+2/0)": {"VASP_eV": 1.58, "dft_eV": 1.59, "difference_as_percent_of_the_gap": 0.2}, "(0/−1)": {"VASP_eV": 2.32, "dft_eV": 2.32, "difference_as_percent_of_the_gap": 0.0}}, "formation_energy_from_the_elements_in_mid_gap": {"VASP_eV": 4.54, "dft_eV": 4.57, "difference_as_percent": 0.6}, "search_by_charge": {"+5": "It found no state more than 0.05 eV lower.", "+4": "It found no state more than 0.05 eV lower.", "+3": "It found no state more than 0.05 eV lower.", "+2": "It found no state more than 0.05 eV lower.", "0": "It found no state more than 0.05 eV lower.", "−1": "It found no state more than 0.05 eV lower."}}, "g0w0": {"method": "Our DFT code ran G₀W₀ from r²SCAN, without spin–orbit coupling, on the host's own cell, with a k-mesh of 3×3×3, and on the defect's closed shells, with the supercell's 96 sites and one k-point. A closed shell's quasiparticle gives the level with the atoms held, and our own code corrects that for the cell's size, taking its charge as a point. VASP's energy of the relaxation that follows is added where an electron leaves, and subtracted where one arrives. A level that takes several electrons at once is the mean of its steps. These levels weren't converged in the cell's size or checked against measurements, and a d or f level can depend strongly on the functional from which G₀W₀ starts.", "host's_gap_eV": 6.45, "levels": {"(+5/+4)": {"r²SCAN's_level_as_percent_of_HSE06's_gap": 1, "G₀W₀'s_level_above_its_valence_band_eV": 0.09, "as_percent_of_its_gap": 1, "steps": [{"from_charge": 5, "to_charge": 4, "G₀W₀'s_level_with_the_atoms_held_eV": 2.04, "r²SCAN's_relaxation_energy_eV": 1.75, "change_in_a_larger_supercell_eV": -0.2}]}, "(+4/+3)": {"r²SCAN's_level_as_percent_of_HSE06's_gap": 13, "G₀W₀'s_level_above_its_valence_band_eV": 0.54, "as_percent_of_its_gap": 8, "steps": [{"from_charge": 3, "to_charge": 4, "G₀W₀'s_level_with_the_atoms_held_eV": -0.21, "r²SCAN's_relaxation_energy_eV": 0.9, "change_in_a_larger_supercell_eV": -0.16}]}, "(+3/+2)": {"r²SCAN's_level_as_percent_of_HSE06's_gap": 21, "G₀W₀'s_level_above_its_valence_band_eV": 1.64, "as_percent_of_its_gap": 25, "steps": [{"from_charge": 3, "to_charge": 2, "G₀W₀'s_level_with_the_atoms_held_eV": 5.4, "r²SCAN's_relaxation_energy_eV": 3.7, "change_in_a_larger_supercell_eV": -0.06}]}, "(+2/0)": {"r²SCAN's_level_as_percent_of_HSE06's_gap": 26, "G₀W₀'s_level_above_its_valence_band_eV": 1.77, "as_percent_of_its_gap": 27, "steps": [{"from_charge": 1, "to_charge": 2, "G₀W₀'s_level_with_the_atoms_held_eV": 0.37, "r²SCAN's_relaxation_energy_eV": 1.2, "change_in_a_larger_supercell_eV": 0.03}, {"from_charge": 1, "to_charge": 0, "G₀W₀'s_level_with_the_atoms_held_eV": 6.01, "r²SCAN's_relaxation_energy_eV": 4.08, "change_in_a_larger_supercell_eV": 0.01}]}, "(0/−1)": {"r²SCAN's_level_as_percent_of_HSE06's_gap": 38, "G₀W₀'s_level_above_its_valence_band_eV": 2.4, "as_percent_of_its_gap": 37, "steps": [{"from_charge": -1, "to_charge": 0, "G₀W₀'s_level_with_the_atoms_held_eV": 1.32, "r²SCAN's_relaxation_energy_eV": 1.08}]}}}}, "HSE06": {"method": {"name": "HSE06 supercell at one k-point, with the atoms relaxed from where r²SCAN left them after a search in PBEsol, and corrected for its size, with r²SCAN's changes of energy in a larger supercell of 192 atoms", "program": "Our DFT code, after the semilocal runs in VASP 6.6.1, with our own scripts for the search, the relaxations and the size correction", "known_error": "As it's run here, 22 levels of single acceptors were 0.12 eV from measured ones on average, or 29% of their mean depth. It gave no value for 2 more, which may be the harder ones. The tests of the method as it's run here weren't blind: the calculation, and our rules for which values count, were refined after results on those cases had been seen, though nothing was fitted to them."}, "values": {"host_band_gap_eV": 6.09, "stable_charges": [5, 4, 3, 2, 1, 0, -1], "further_charges_may_be_stable": true, "transition_levels": [{"charges": "+5/+4", "above_valence_band_eV": 0.07, "below_conduction_band_eV": 6.02}, {"charges": "+4/+3", "above_valence_band_eV": 0.85, "below_conduction_band_eV": 5.24}, {"charges": "+3/+2", "above_valence_band_eV": 1.59, "below_conduction_band_eV": 4.51}, {"charges": "+2/+1", "above_valence_band_eV": 1.68, "below_conduction_band_eV": 4.41}, {"charges": "+1/0", "above_valence_band_eV": 1.8, "below_conduction_band_eV": 4.29}, {"charges": "0/-1", "above_valence_band_eV": 2.34, "below_conduction_band_eV": 3.76}], "capture_of_a_carrier": {"charge_before": 0, "captures": "electron", "zero_phonon_line_eV": 3.76, "relaxation_energy_eV": 1.21, "mean_phonon_energy_meV": 52, "huang_rhys_factor": 23.5, "classical_barrier_to_nonradiative_capture_eV": 1.33, "emission_peak_if_radiative_eV": 2.54, "emission_width_at_300_K_eV": 0.68}}}, "DD-RSH-CAM": {"method": {"name": "DD-RSH-CAM supercell at one k-point, with the atoms relaxed from where r²SCAN left them after a search in PBEsol, and corrected for its size, with r²SCAN's changes of energy in a larger supercell of 192 atoms", "program": "Our DFT code, after the semilocal runs in VASP 6.6.1, with our own scripts for the search, the relaxations and the size correction", "known_error": "As it's run here, 20 levels of single acceptors were 0.53 eV from measured ones on average, or 122% of their mean depth, and mostly too deep. We count that as a miss. It gave no value for 4 more, which may be the harder ones. The tests of the method as it's run here weren't blind: the calculation, and our rules for which values count, were refined after results on those cases had been seen, though nothing was fitted to them."}, "values": {"host_band_gap_eV": 7.12, "stable_charges": [5, 4, 3, 2, 1, 0, -1], "further_charges_may_be_stable": true, "transition_levels": [{"charges": "+5/+4", "above_valence_band_eV": 0.65, "below_conduction_band_eV": 6.47}, {"charges": "+4/+3", "above_valence_band_eV": 1.57, "below_conduction_band_eV": 5.55}, {"charges": "+3/+2", "above_valence_band_eV": 2.21, "below_conduction_band_eV": 4.92}, {"charges": "+2/+1", "above_valence_band_eV": 2.44, "below_conduction_band_eV": 4.68}, {"charges": "+1/0", "above_valence_band_eV": 2.44, "below_conduction_band_eV": 4.68}, {"charges": "0/-1", "above_valence_band_eV": 3.09, "below_conduction_band_eV": 4.03}], "capture_of_a_carrier": {"charge_before": 0, "captures": "electron", "zero_phonon_line_eV": 4.03, "relaxation_energy_eV": 1.28, "mean_phonon_energy_meV": 52, "huang_rhys_factor": 24.4, "classical_barrier_to_nonradiative_capture_eV": 1.49, "emission_peak_if_radiative_eV": 2.76, "emission_width_at_300_K_eV": 0.69}}}}, "formation_energy_from_the_elements_in_mid_gap": {"about": "The guest comes from its element at 0 K, and any atom that it replaces returns to its own, so no compound limits their chemical potentials. The Fermi level is in the middle of HSE06's gap, and each method has its own lowest charge there. The elements have r²SCAN's structures and magnetic orders in each method, but for weak moments and moves worth under 0.05 eV, and any change that r²SCAN found in a larger supercell is added in each. Unless it's noted otherwise, the r²SCAN and rev-vdW-DF2 values are VASP's, shifted by our DFT code's difference from it on single points in r²SCAN. The HSE06 value comes from the same code and supercells as its levels, with no dispersion forces. The rev-vdW-DF2 value comes from single points in VASP on r²SCAN's structures and spins, at each charge within 0.5 eV of the lowest in r²SCAN. HSE06's and rev-vdW-DF2's formation energies haven't been checked against measurements.", "r²SCAN": {"program": "VASP, shifted towards our DFT code", "charge": -1, "energy_eV": 4.57}, "HSE06": {"program": "our DFT code", "charge": -1, "energy_eV": 4.65, "by_charge_with_fermi_level_at_valence_band_top_eV": {"+5": -0.62, "+4": -0.56, "+3": 0.29, "+2": 1.88, "+1": 3.57, "0": 5.36, "−1": 7.7}}, "rev-vdW-DF2": {"program": "VASP, shifted towards our DFT code", "charge": -1, "energy_eV": 4.46}, "agreement": {"on_the_sign": "they agree", "spread_eV": 0.19, "spread_as_percent_of_the_mean_size": 4}}, "explaining_quantities": {"about": "These are for the first supercell, and the charges that came out stable, except those whose energy is only an estimate. Each functional relaxes from the last one's structure, and stops once it's predicted to gain under 8 meV more (16 in r²SCAN, after its first step), so distances may be a few hundredths of an Å off its own minimum, or still the last one's. One k-point can split bonds that should be equal, by as much as 6% for a soft centre in a narrow gap, and so a splitting of that size doesn't show a real distortion. A guest's move off its site may be false too. Orbitals are Kohn–Sham ones at the supercell's one k-point, which misses the band edges, and count from that functional's own valence-band top with no correction for the cell's charge, so they aren't transition levels. The nearest atoms needn't all be bonded.", "host_band_edges_on_r²SCAN's_structure_with_the_mean_potentials_aligned": {"r²SCAN": {"valence_band_top_eV": 0.0, "conduction_band_bottom_eV": 4.9}, "HSE06": {"valence_band_top_eV": -0.73, "conduction_band_bottom_eV": 5.36}}, "host_static_permittivity_in_r²SCAN_principal_values": [19.2, 22.0, 23.7], "r²SCAN": {"moments_and_shares": "within VASP's atomic spheres", "nearest_atoms_of_the_replaced_atom_Å": {"Hf": [2.03, 2.13, 2.14], "O": [2.53]}, "by_charge": {"+5": {"nearest_atoms_Å": {"O": [1.29, 1.3, 2.07], "Hf": [2.22]}, "guest_off_its_site_Å": 1.86, "largest_move_of_a_host_atom_Å": 0.49, "the_cell's_moment_μB": 0, "highest_filled_orbital": {"eV": -0.15, "percent_on_the_guest": 0}, "lowest_empty_orbital": {"eV": 1.18, "percent_on_the_guest": 43}}, "+4": {"nearest_atoms_Å": {"O": [1.35, 1.37], "Hf": [2.27, 2.32]}, "guest_off_its_site_Å": 1.54, "largest_move_of_a_host_atom_Å": 0.51, "the_cell's_moment_μB": 1, "moment_on_the_guest_μB": 0.39, "highest_filled_orbital": {"eV": -0.15, "percent_on_the_guest": 3}, "lowest_empty_orbital": {"eV": 1.3, "percent_on_the_guest": 38}}, "+3": {"no_atom_moved_in_this_functional": true, "nearest_atoms_Å": {"O": [1.44, 1.46], "Hf": [2.15, 2.19]}, "guest_off_its_site_Å": 1.43, "largest_move_of_a_host_atom_Å": 0.39, "the_cell's_moment_μB": 0, "highest_filled_orbital": {"eV": 0.31, "percent_on_the_guest": 33}, "lowest_empty_orbital": {"eV": 4.32, "percent_on_the_guest": 9}}, "+2": {"no_atom_moved_in_this_functional": true, "nearest_atoms_Å": {"O": [1.4, 2.5], "Hf": [2.09, 2.18]}, "guest_off_its_site_Å": 1.0, "largest_move_of_a_host_atom_Å": 0.37, "the_cell's_moment_μB": 1, "moment_on_the_guest_μB": 0.53, "highest_filled_orbital": {"eV": -0.02, "percent_on_the_guest": 28}, "lowest_empty_orbital": {"eV": 2.1, "percent_on_the_guest": 53}}, "0": {"no_atom_moved_in_this_functional": true, "nearest_atoms_Å": {"Hf": [2.08, 2.17, 2.17], "O": [2.59]}, "guest_off_its_site_Å": 0.03, "largest_move_of_a_host_atom_Å": 0.07, "the_cell's_moment_μB": 1, "moment_on_the_guest_μB": 0.54, "highest_filled_orbital": {"eV": 0.21, "percent_on_the_guest": 33}, "lowest_empty_orbital": {"eV": 2.19, "percent_on_the_guest": 52}}, "-1": {"no_atom_moved_in_this_functional": true, "nearest_atoms_Å": {"Hf": [2.0, 2.06, 2.06], "O": [2.59]}, "guest_off_its_site_Å": 0.03, "largest_move_of_a_host_atom_Å": 0.08, "the_cell's_moment_μB": 0, "highest_filled_orbital": {"eV": 0.97, "percent_on_the_guest": 49}, "lowest_empty_orbital": {"eV": 4.98, "percent_on_the_guest": 0}}}}, "HSE06": {"moments_and_shares": "Hirshfeld's and Voronoi's, in our DFT code", "nearest_atoms_of_the_replaced_atom_Å": {"Hf": [2.03, 2.13, 2.14], "O": [2.52]}, "by_charge": {"+5": {"nearest_atoms_Å": {"O": [1.26, 1.27, 2.04], "Hf": [2.22]}, "guest_off_its_site_Å": 1.88, "largest_move_of_a_host_atom_Å": 0.48, "the_cell's_moment_μB": 0, "highest_filled_orbital": {"eV": -0.14, "percent_on_the_guest": 0}, "lowest_empty_orbital": {"eV": 2.57, "percent_on_the_guest": 44}}, "+4": {"nearest_atoms_Å": {"O": [1.32, 1.34], "Hf": [2.27, 2.33]}, "guest_off_its_site_Å": 1.56, "largest_move_of_a_host_atom_Å": 0.54, "the_cell's_moment_μB": 1, "moment_on_the_guest_μB": 0.45, "highest_filled_orbital": {"eV": -0.1, "percent_on_the_guest": 26}, "lowest_empty_orbital": {"eV": 2.68, "percent_on_the_guest": 43}}, "+3": {"nearest_atoms_Å": {"O": [1.43, 1.44], "Hf": [2.16, 2.19]}, "guest_off_its_site_Å": 1.43, "largest_move_of_a_host_atom_Å": 0.41, "the_cell's_moment_μB": 0, "highest_filled_orbital": {"eV": 0.43, "percent_on_the_guest": 40}, "lowest_empty_orbital": {"eV": 5.6, "percent_on_the_guest": 12}}, "+2": {"nearest_atoms_Å": {"O": [1.39, 2.49], "Hf": [2.1, 2.19]}, "guest_off_its_site_Å": 0.99, "largest_move_of_a_host_atom_Å": 0.39, "the_cell's_moment_μB": 1, "moment_on_the_guest_μB": 0.66, "highest_filled_orbital": {"eV": 0.09, "percent_on_the_guest": 38}, "lowest_empty_orbital": {"eV": 3.37, "percent_on_the_guest": 60}}, "+1": {"nearest_atoms_Å": {"O": [1.52], "Hf": [2.14, 2.19, 2.25]}, "guest_off_its_site_Å": 0.36, "largest_move_of_a_host_atom_Å": 0.87, "the_cell's_moment_μB": 0, "highest_filled_orbital": {"eV": 0.57, "percent_on_the_guest": 49}, "lowest_empty_orbital": {"eV": 5.82, "percent_on_the_guest": 16}}, "0": {"nearest_atoms_Å": {"Hf": [2.1, 2.18, 2.18], "O": [2.57]}, "guest_off_its_site_Å": 0.02, "largest_move_of_a_host_atom_Å": 0.08, "the_cell's_moment_μB": 1, "moment_on_the_guest_μB": 0.72, "highest_filled_orbital": {"eV": 0.38, "percent_on_the_guest": 45}, "lowest_empty_orbital": {"eV": 3.46, "percent_on_the_guest": 62}}, "-1": {"no_atom_moved_in_this_functional": true, "nearest_atoms_Å": {"Hf": [2.0, 2.06, 2.06], "O": [2.58]}, "guest_off_its_site_Å": 0.03, "largest_move_of_a_host_atom_Å": 0.08, "the_cell's_moment_μB": 0, "highest_filled_orbital": {"eV": 1.19, "percent_on_the_guest": 59}, "lowest_empty_orbital": {"eV": 6.17, "percent_on_the_guest": 1}}}}, "DD-RSH-CAM": {"moments_and_shares": "Hirshfeld's and Voronoi's, in our DFT code", "nearest_atoms_of_the_replaced_atom_Å": {"Hf": [2.03, 2.12, 2.14], "O": [2.52]}, "by_charge": {"+5": {"nearest_atoms_Å": {"O": [1.24, 1.25, 2.08], "Hf": [2.23]}, "guest_off_its_site_Å": 1.87, "largest_move_of_a_host_atom_Å": 0.51, "the_cell's_moment_μB": 0, "highest_filled_orbital": {"eV": -0.15, "percent_on_the_guest": 0}, "lowest_empty_orbital": {"eV": 3.67, "percent_on_the_guest": 45}}, "+4": {"nearest_atoms_Å": {"O": [1.3, 1.33], "Hf": [2.27, 2.34]}, "guest_off_its_site_Å": 1.58, "largest_move_of_a_host_atom_Å": 0.56, "the_cell's_moment_μB": 1, "moment_on_the_guest_μB": 0.48, "highest_filled_orbital": {"eV": -0.12, "percent_on_the_guest": 26}, "lowest_empty_orbital": {"eV": 3.98, "percent_on_the_guest": 44}}, "+3": {"nearest_atoms_Å": {"O": [1.42, 1.42], "Hf": [2.16, 2.18]}, "guest_off_its_site_Å": 1.45, "largest_move_of_a_host_atom_Å": 0.42, "the_cell's_moment_μB": 0, "highest_filled_orbital": {"eV": 0.61, "percent_on_the_guest": 42}, "lowest_empty_orbital": {"eV": 6.64, "percent_on_the_guest": 11}}, "+2": {"nearest_atoms_Å": {"O": [1.39, 2.49], "Hf": [2.1, 2.19]}, "guest_off_its_site_Å": 1.01, "largest_move_of_a_host_atom_Å": 0.37, "the_cell's_moment_μB": 1, "moment_on_the_guest_μB": 0.69, "highest_filled_orbital": {"eV": 0.19, "percent_on_the_guest": 42}, "lowest_empty_orbital": {"eV": 4.63, "percent_on_the_guest": 59}}, "+1": {"nearest_atoms_Å": {"O": [1.51], "Hf": [2.15, 2.2, 2.25]}, "guest_off_its_site_Å": 0.35, "largest_move_of_a_host_atom_Å": 0.89, "the_cell's_moment_μB": 0, "highest_filled_orbital": {"eV": 0.72, "percent_on_the_guest": 52}, "lowest_empty_orbital": {"eV": 6.89, "percent_on_the_guest": 13}}, "0": {"nearest_atoms_Å": {"Hf": [2.1, 2.18, 2.19], "O": [2.57]}, "guest_off_its_site_Å": 0.02, "largest_move_of_a_host_atom_Å": 0.09, "the_cell's_moment_μB": 1, "moment_on_the_guest_μB": 0.74, "highest_filled_orbital": {"eV": 0.52, "percent_on_the_guest": 50}, "lowest_empty_orbital": {"eV": 4.67, "percent_on_the_guest": 60}}, "-1": {"nearest_atoms_Å": {"Hf": [2.0, 2.06, 2.06], "O": [2.58]}, "guest_off_its_site_Å": 0.04, "largest_move_of_a_host_atom_Å": 0.07, "the_cell's_moment_μB": 0, "highest_filled_orbital": {"eV": 1.36, "percent_on_the_guest": 61}, "lowest_empty_orbital": {"eV": 7.19, "percent_on_the_guest": 1}}}}}, "structure": {"host": {"relaxed_in": "r²SCAN", "relaxed_by": "our DFT code", "cell": {"a": 5.246, "b": 5.03, "c": 5.059}, "sites": [["Hf", "4a", 0.0325, 0.2329, 0], ["O", "4a", 0.1329, 0.4299, 0.3604], ["O", "4a", 0.2322, 0.9611, 0.75]], "starting_structure": "a calculated one from the Materials Project"}, "defect_in_r²SCAN": {"supercell_vectors_Å": [[10.492, 0.0, 0.0], [5.246, -10.06, 0.0], [5.246, 0.0, -10.118]], "the_16_nearest_atoms_from_the_guest_by_charge_Å": {"+5": [["O", -1.12, -0.14, 0.62], ["O", 0.99, -0.55, 0.63], ["O", 0.38, 2.02, 0.26], ["Hf", -1.18, 1.45, -1.18], ["Hf", -0.69, -1.98, 1.73], ["Hf", 1.92, -1.81, -1.08], ["Hf", 2.12, 1.2, 1.62], ["O", 2.4, -0.01, -1.76], ["O", 0.48, -2.95, 0.24], ["O", 0.48, 1.96, -2.32], ["O", -2.54, 0.07, -1.75], ["O", -2.28, 2.35, 0.24], ["O", -0.08, -0.68, 3.23], ["O", -2.22, -2.57, 0.3], ["O", 0.6, 2.01, 2.79], ["O", 0.56, -2.71, -2.3]], "+4": [["O", -0.15, 0.21, -1.32], ["O", -1.23, 0.14, 0.59], ["Hf", 0.43, 1.54, 1.6], ["Hf", 0.84, -1.77, -1.25], ["O", -0.6, -2.46, 0.15], ["O", -0.72, 2.6, 0.15], ["Hf", -2.09, 1.37, -1.18], ["O", 1.97, 2.13, 0.2], ["O", 2.4, -0.5, -1.78], ["O", -0.14, 0.25, 3.11], ["Hf", -2.29, -1.59, 1.48], ["O", 2.01, -2.63, 0.17], ["O", -2.73, -0.4, -1.88], ["O", -0.76, -2.4, -2.41], ["O", -0.82, 2.45, -2.41], ["O", 1.77, 2.17, -2.37]], "+3": [["O", -0.29, 0.17, -1.4], ["O", -1.31, 0.05, 0.64], ["Hf", 0.23, 1.45, 1.57], ["Hf", 0.58, -1.74, -1.19], ["O", -0.8, -2.54, 0.17], ["O", -0.88, 2.59, 0.18], ["Hf", -2.2, 1.28, -1.12], ["O", 1.83, 2.14, 0.22], ["O", 2.25, -0.54, -1.76], ["O", -0.3, 0.2, 3.18], ["O", 1.83, -2.67, 0.21], ["Hf", -2.43, -1.62, 1.48], ["O", -2.9, -0.47, -1.84], ["O", -1.0, 2.44, -2.37], ["O", 1.61, 2.13, -2.33], ["Hf", 3.21, 1.15, -1.08]], "+2": [["O", -1.36, 0.29, 0.17], ["Hf", 0.11, 1.76, 1.11], ["Hf", 0.32, -1.27, -1.74], ["O", -1.0, -2.26, -0.37], ["O", -0.55, 0.44, -2.42], ["O", -0.46, 0.55, 2.77], ["O", 1.64, -2.34, -0.32], ["O", 1.67, 2.43, -0.27], ["O", -1.01, 2.82, -0.32], ["Hf", -2.62, -1.34, 0.96], ["O", 2.08, -0.2, -2.3], ["Hf", -2.24, 1.53, -1.68], ["Hf", 2.84, -1.28, 1.01], ["O", -1.15, -2.16, 2.19], ["O", 2.08, -0.12, 2.58], ["O", 3.52, 0.43, 0.19]], "0": [["Hf", -0.91, 1.72, 0.75], ["Hf", -0.54, -1.03, -1.83], ["Hf", 1.74, -1.06, 0.74], ["O", 0.7, -2.43, -0.54], ["O", 2.58, 0.64, 0.01], ["O", -2.64, 0.67, 0.02], ["O", 0.69, 2.64, -0.53], ["O", 1.2, -0.03, -2.53], ["O", -1.91, -1.99, -0.54], ["O", 1.23, -0.06, 2.59], ["O", -1.42, 0.67, 2.55], ["O", -1.44, 0.65, -2.55], ["O", 0.49, -2.39, 1.99], ["Hf", 2.07, 1.65, -1.8], ["O", 0.49, 2.65, 2.01], ["Hf", -0.53, -1.02, 3.26]], "-1": [["Hf", -0.88, 1.64, 0.73], ["Hf", -0.53, -0.96, -1.75], ["Hf", 1.66, -0.98, 0.72], ["O", 0.68, -2.44, -0.54], ["O", 2.64, 0.68, 0.01], ["O", -2.68, 0.69, 0.01], ["O", 1.2, 0.0, -2.58], ["O", -1.96, -2.0, -0.55], ["O", 0.71, 2.71, -0.54], ["O", 1.21, -0.03, 2.59], ["O", -1.46, 0.67, -2.55], ["O", -1.43, 0.7, 2.57], ["O", 0.49, -2.38, 2.0], ["Hf", 2.05, 1.66, -1.77], ["O", 0.49, 2.66, 2.0], ["Hf", -0.55, -1.0, 3.25]]}}}, "notes": {"on all the methods": ["Charges from +5 to −1 were calculated, in a supercell of 96 atoms whose images lie 10.5 Å apart. There, at one mean-value k-point, away from Γ, VASP relaxed 189 defect structures with PBEsol, and then, with r²SCAN, the best at each charge that the defect held. A relaxation stops, often at its first step in the second functional, once it is predicted to gain under 4 meV more in the first or 8 meV in the second (16 after its first step), and that gain is counted. One that runs out of steps may have up to 50 meV left. The size correction (after Kumagai and Oba) uses a static permittivity of 19 to 24 by axis. Of the structures in PBEsol, 68 began from random distortions on the reported site, at charges of +5, +4, +3, +2, +1, 0 and −1, and ten of these came to no usable end. Where PBEsol left other forms near the best there, the lowest few were relaxed in r²SCAN too. Last, 14 in PBEsol began from the best structure of a nearby charge. That stage found no clearly lower state that is counted. Since the first supercell's size can decide between close structures, four more of them, at charges of +5 and +4, were relaxed in r²SCAN in a larger one too. No clearly lower state came of that. Each of two sites of O had its own search through the charges. The numbers here are for the site O1, on which the defect costs least in r²SCAN, to within 0.05 eV, at a charge of 0.", "The levels on the other site are only for information, and are from r²SCAN's energies in the first supercell, counted from HSE06's valence-band top. On O2 it costs 0.38 eV less in mid-gap, and has (+5/+4) at 1.01 eV; (+4/+3) at 1.13 eV; (+3/0) at 1.55 eV; (0/−1) at 1.62 eV.", "No charge more positive than +5 was calculated, though it may reach one, so a level may be missing, and the formation energy too high.", "Only the nearest neighbours are listed, so longer bonds may be left out.", "An element's sites are numbered in the order in which the structure lists them.", "Every value leaves out spin–orbit coupling, which in r²SCAN narrows the host's gap by 0.05 eV (1%).", "The host was relaxed with its symmetry kept. On a coarser k-mesh that both codes took, VASP's gap with the supercell's PAW files differs from our DFT code's in HSE06 by −0.092 eV (−1.5%), and in DD-RSH-CAM by −0.169 eV (−2.4%). The conduction-band bottom is set by our DFT code's gap, so depths below it from VASP's cells would change by as much against VASP's own.", "DD-RSH-CAM's share of exact exchange comes from the electronic permittivity in r²SCAN, and wasn't made self-consistent. Fitted to the screening in the random-phase approximation on r²SCAN's bands, its inverse range is 1.53 Å⁻¹.", "The search can still miss a lower structure. In 91 settled defects of a random sample, twelve further random starting structures at each charge that they held lowered the least energy at some Fermi level by over 0.1 eV in 11, in r²SCAN's first supercell. The median of those falls was 0.4 eV (17% of the gap), and the largest 1.9 eV. Counting unstable charges too, 27 of 424 states fell by over 0.1 eV. This record's values include no such further random structures.", "To scale any error here, 0.1 eV is 1.6% of this crystal's gap in HSE06. The tests and other runs of ours that the methods' notes cite mostly used earlier builds of the programs."], "on r²SCAN": ["Aligned by the mean electrostatic potential, HSE06's valence-band top lies 0.73 eV below r²SCAN's, and its conduction-band bottom 0.46 eV above r²SCAN's, whose gap is 4.90 eV with the supercell's settings. Unless it is said below, a deep level stays put while those edges move, so its depth changes by that edge's shift.", "With r²SCAN, VASP also relaxed the states that are stable or nearly so in a larger supercell, of 192 atoms whose images lie 14.3 Å apart, and corrected them likewise. That changed their energies by +0.39 eV at +5, +0.18 eV at +4, +0.02 eV at +3, −0.04 eV at +2, 0.00 eV at +1, 0.00 eV at 0 and 0.00 eV at −1. The results include those changes, while the structures and the relaxation that follows a capture are the first cell's. Any other charge takes the change of the nearest one that was repeated. Counting from the valence-band top, the first cell alone gave (+5/+4) at 0.24 eV; (+4/+3) at 0.95 eV; (+3/+2) at 1.35 eV; (+2/0) at 1.56 eV; (0/−1) at 2.32 eV. A still larger cell might move (+5/+4) and (+4/+3) by up to as much again, either way.", "The level (+2/0) takes more than one electron at once, but there the charge +1 lies 0.04 eV higher, so near that a negative U isn't shown.", "At a charge of −1, it has 3 Hf at 2.00 to 2.06 Å, where O had 3 Hf at 2.03 to 2.14 Å. At a charge of 0, with one unpaired electron and 68% of the atoms' spin on one N, it has 3 Hf at 2.08 to 2.17 Å, where O had 3 Hf at 2.03 to 2.14 Å. At a charge of +2, with one unpaired electron and 67% of the atoms' spin on one N, it has 1 O at 1.40 Å and 2 Hf at 2.09 to 2.18 Å, where O had 3 Hf at 2.03 to 2.14 Å (of which 1 Hf is now 3.27 Å away), and lies 1.0 Å off the site. At a charge of +4, with one unpaired electron and 68% of the atoms' spin on one N and one O, it has 2 O at 1.36 Å and 1 Hf at 2.32 Å, where O had 3 Hf at 2.03 to 2.14 Å (of which 2 Hf are now 2.27 to 3.88 Å away), and lies 1.5 Å off the site.", "At a charge of +1 it or the atoms near it can rearrange, but the best such structure that was found misses being stable by 0.04 eV where it comes nearest: it has 1 O at 1.53 Å and 3 Hf at 2.14 to 2.25 Å, where O had 3 Hf at 2.03 to 2.14 Å, and lies 0.4 Å off the site, and one O atom has moved 0.9 Å towards the defect's site.", "Of that relaxation, 0.33 eV is the correction for the cell's size, mostly for the ions' polarisation beyond it. The motion and its forces are only those within the cell. By the forces that set off that motion, the phonons' mean energy is 52 meV, and so the Huang–Rhys factor is 21. That makes the band 0.56 eV wide at half its height in the cold, and 0.64 eV at 300 K. The two states' parabolas cross 1.7 eV up, which is the classical barrier to capture without light. Any error in HSE06's gap passes into these energies. Stiff modes rule the phonons' mean energy, so the Huang–Rhys factor is a lower bound. The electron is taken from its band's edge, though by this method it first traps itself in this crystal, by 0.36 eV, which would lower the zero-phonon line by as much. In our tests of an earlier version of this method in GaN, emission peaks were 0.15 to 0.9 eV too low, or 4 to 26% of its gap.", "That near the valence-band top, and at so high a charge, (+5/+4) may not lie in the gap at all, given the error of the correction for the cell's size. At a charge of +5 the correction for the cell's size is 2.1 eV. It takes the charge as a point, and hasn't been tested here at so high a charge, so what rests on that state is less sure than usual.", "N₂ and O₂ are taken as no richer than at 1000 K and 1 bar, and all else is at 0 K. With the Fermi level less than 0.75 eV above the valence-band top, or less than 1.52 eV below the conduction-band bottom, its energy is below zero, so it would form until it had pushed the Fermi level back.", "The size correction reaches 2.1 eV in the first supercell, so the energy at a charge of +5 is less sure. The level (+5/+4) lies inside r²SCAN's own valence band, and would leave the gap if it moved with that edge to HSE06's. By this method, the last hole at a charge of +5 is bound hardly more deeply, if at all, than one that traps itself in the perfect crystal, which gains 0.57 eV with its self-interaction avoided. So it may belong or pass to the host, and that charge may not be stable. Its structure at a charge of +5 isn't described here, and may differ by bonds that are broken or made. HSE06 often makes so wide a gap too narrow, by a few tenths of an eV or, in the widest, by over 2 eV, so levels may lie further from one edge or both than is given, and one just inside the true gap may be missed. The edges' error also passes into the formation energies of charged states, and of those with a shallow or localised carrier.", "The chemical potentials rest on energies at 0 K in r²SCAN, by our DFT code, of the elements, the host and any competing phases, each relaxed within its symmetry and searched for lower magnetic states in small cells. Those phases were picked from lists of known and predicted crystals by earlier calculations and learned potentials' estimates, so one may have been missed. Unmeasured cells that seem to be only the host with a little of the guest weren't counted.", "The potentials depend on a compound of which our lists have no measured structure. If it isn't really so stable, the defect would usually cost less."], "on HSE06": ["Our DFT code then relaxed the perfect cell and seven of the defect's structures in HSE06, on the same lattice. The perfect cell's atoms moved by up to 0.01 Å, which gained 0.01 eV, and the defect's structures were given the same moves beforehand. The valence-band top and the gap of 6.09 eV are HSE06's by our DFT code for the crystal's own cell, whose atoms were relaxed likewise, but on a k-mesh and with its symmetry kept. That widened the gap by 0.01 eV.", "At each structure's end our DFT code searched for a lower electronic state, with the net spin free. The atoms were held in that search, so it can miss a state that is lower only once they have moved. For the states that count it found none more than 0.03 eV lower.", "With r²SCAN, VASP also relaxed the states that are stable or nearly so in a larger supercell, of 192 atoms whose images lie 14.3 Å apart, and corrected them likewise. That changed their energies by +0.39 eV at +5, +0.18 eV at +4, +0.02 eV at +3, −0.04 eV at +2, 0.00 eV at +1, 0.00 eV at 0 and 0.00 eV at −1. HSE06 wasn't run in that cell, and its energies at those charges are given the same changes. A still larger cell might move a level by up to as much again, either way. Any other charge takes the change of the nearest one that was repeated.", "Counting from the valence-band top, the study from r²SCAN's energies, in HSE06's gap of 6.08 eV on r²SCAN's structure, has (+5/+4) at 0.04 eV; (+4/+3) at 0.79 eV; (+3/+2) at 1.29 eV; (+2/0) at 1.58 eV; (0/−1) at 2.32 eV.", "At a charge of −1, it has 3 Hf at 2.00 to 2.06 Å, where O had 3 Hf at 2.03 to 2.14 Å. At a charge of 0, with one unpaired electron and 72% of the atoms' spin on one N, it has 3 Hf at 2.10 to 2.18 Å, where O had 3 Hf at 2.03 to 2.14 Å. At a charge of +1, it has 1 O at 1.52 Å and 3 Hf at 2.14 to 2.25 Å, where O had 3 Hf at 2.03 to 2.14 Å, and lies 0.4 Å off the site, and one O atom has moved 0.9 Å towards the defect's site. At a charge of +2, with one unpaired electron and 66% of the atoms' spin on one N, it has 1 O at 1.39 Å and 2 Hf at 2.10 to 2.19 Å, where O had 3 Hf at 2.03 to 2.14 Å (of which 1 Hf is now 3.25 Å away), and lies 1.0 Å off the site. At a charge of +3, it has 2 O at 1.44 Å and 2 Hf at 2.16 to 2.19 Å, where O had 3 Hf at 2.03 to 2.14 Å (of which 1 Hf is now 3.75 Å away), and lies 1.4 Å off the site.", "The defect's own relaxation in HSE06 gained 0.08 eV at +5, 0.05 eV at +4, 0.02 eV at +3, 0.02 eV at +2, 0.01 eV at +1, 0.01 eV at 0 and 0.00 eV at −1.", "The atoms then move, by 2.9 amu^½ Å in mass-weighted distance, and give 1.21 eV to phonons, so the emission peaks at 2.54 eV. Of that relaxation, 0.33 eV is the correction for the cell's size, mostly for the ions' polarisation beyond it. The motion and its forces are only those within the cell. By the forces that set off that motion, the phonons' mean energy is 52 meV, and so the Huang–Rhys factor is 24. That makes the band 0.59 eV wide at half its height in the cold, and 0.68 eV at 300 K. The two states' parabolas cross 1.3 eV up, which is the classical barrier to capture without light. Any error in HSE06's gap passes into these energies. Stiff modes rule the phonons' mean energy, so the Huang–Rhys factor is a lower bound. This hybrid's light, as it's calculated here, wasn't checked against measurement.", "That near the valence-band top, and at so high a charge, (+5/+4) may not lie in the gap at all, given the error of the correction for the cell's size. At a charge of +5 the correction for the cell's size is 2.1 eV. It takes the charge as a point, and hasn't been tested here at so high a charge, so what rests on that state is less sure than usual.", "The charges +2 and +1 are stable by 0.06 eV at most, which is within this method's error, so they may not all be stable. In the study in r²SCAN, the last hole at a charge of +5 is bound hardly more deeply, if at all, than one that traps itself in the perfect crystal, which gains 0.57 eV with its self-interaction avoided. So it may belong or pass to the host, and that charge may not be stable. HSE06 often makes so wide a gap too narrow, by a few tenths of an eV or, in the widest, by over 2 eV, so levels may lie further from one edge or both than is given, and one just inside the true gap may be missed."], "on DD-RSH-CAM": ["Our DFT code then relaxed the perfect cell and seven of the defect's structures in DD-RSH-CAM, on the same lattice. The perfect cell's atoms moved by up to 0.01 Å, which gained 0.03 eV, and the defect's structures were given the same moves beforehand. The valence-band top and the gap of 7.12 eV are DD-RSH-CAM's by our DFT code for the crystal's own cell, whose atoms were relaxed likewise, but on a k-mesh and with its symmetry kept. That widened the gap by 0.03 eV. DD-RSH-CAM's share of exact exchange falls from 100% at short range to 21% at long range, which is the inverse of the crystal's electronic permittivity, and is half way between at 0.3 Å. Where a band edge is made of d levels whose shell isn't full, DD-RSH-CAM's gap can be far too wide: by 1 to 3 eV in the monoxides from MnO to NiO (Liu et al., 2020, J. Phys.: Condens. Matter 32, 015502). In our tests it is 0.7 eV too wide in TiO₂, whose shell is empty, and in LiCoO₂, whose cobalt has no moment, it is 6.5 eV where HSE06 gives 4.2.", "At each structure's end our DFT code searched for a lower electronic state, with the net spin free. The atoms were held in that search, so it can miss a state that is lower only once they have moved. For the states that count it found none more than 0.03 eV lower.", "With r²SCAN, VASP also relaxed the states that are stable or nearly so in a larger supercell, of 192 atoms whose images lie 14.3 Å apart, and corrected them likewise. That changed their energies by +0.39 eV at +5, +0.18 eV at +4, +0.02 eV at +3, −0.04 eV at +2, 0.00 eV at +1, 0.00 eV at 0 and 0.00 eV at −1. DD-RSH-CAM wasn't run in that cell, and its energies at those charges are given the same changes. A still larger cell might move a level by up to as much again, either way. Any other charge takes the change of the nearest one that was repeated.", "As the Fermi level rises through the gap, the defect's charge goes from +5 to +4, then +3, then +2, then +1, then 0, then −1. (+5/+4) lies 0.65 eV above the valence-band top and 6.47 eV below the conduction-band bottom. (+4/+3) lies 1.57 eV above the valence-band top and 5.55 eV below the conduction-band bottom. (+3/+2) lies 2.21 eV above the valence-band top and 4.92 eV below the conduction-band bottom. (+2/+1) lies 2.44 eV above the valence-band top and 4.68 eV below the conduction-band bottom. (+1/0) lies 2.44 eV above the valence-band top and 4.68 eV below the conduction-band bottom. (0/−1) lies 3.09 eV above the valence-band top and 4.03 eV below the conduction-band bottom.", "Counting from the valence-band top, the study from r²SCAN's energies, in HSE06's gap of 6.1 eV, has (+5/+4) at 0.04 eV; (+4/+3) at 0.79 eV; (+3/+2) at 1.29 eV; (+2/0) at 1.58 eV; (0/−1) at 2.32 eV.", "At a charge of −1, it has 3 Hf at 2.00 to 2.06 Å, where O had 3 Hf at 2.03 to 2.14 Å. At a charge of 0, with one unpaired electron and 74% of the atoms' spin on one N, it has 3 Hf at 2.10 to 2.19 Å, where O had 3 Hf at 2.03 to 2.14 Å. At a charge of +1, it has 1 O at 1.51 Å and 3 Hf at 2.15 to 2.25 Å, where O had 3 Hf at 2.03 to 2.14 Å, and lies 0.4 Å off the site, and one O atom has moved 0.9 Å towards the defect's site. At a charge of +2, with one unpaired electron and 69% of the atoms' spin on one N, it has 1 O at 1.39 Å and 2 Hf at 2.10 to 2.19 Å, where O had 3 Hf at 2.03 to 2.14 Å (of which 1 Hf is now 3.28 Å away), and lies 1.0 Å off the site. At a charge of +3, it has 2 O at 1.42 Å and 2 Hf at 2.16 to 2.18 Å, where O had 3 Hf at 2.03 to 2.14 Å (of which 1 Hf is now 3.79 Å away), and lies 1.4 Å off the site.", "The defect's own relaxation in DD-RSH-CAM gained 0.19 eV at +5, 0.09 eV at +4, 0.05 eV at +3, 0.03 eV at +2, 0.01 eV at +1, 0.02 eV at 0 and 0.00 eV at −1.", "At a charge of 0 the defect can capture an electron from the conduction-band bottom, which frees 4.03 eV. The atoms then move, by 3.0 amu^½ Å in mass-weighted distance, and give 1.28 eV to phonons, so the emission peaks at 2.76 eV. Of that relaxation, 0.34 eV is the correction for the cell's size, mostly for the ions' polarisation beyond it. The motion and its forces are only those within the cell. By the forces that set off that motion, the phonons' mean energy is 52 meV, and so the Huang–Rhys factor is 24. That makes the band 0.61 eV wide at half its height in the cold, and 0.69 eV at 300 K. The two states' parabolas cross 1.5 eV up, which is the classical barrier to capture without light. Any error in DD-RSH-CAM's gap passes into these energies. Stiff modes rule the phonons' mean energy, so the Huang–Rhys factor is a lower bound. This hybrid's light, as it's calculated here, wasn't checked against measurement.", "At a charge of +5 the correction for the cell's size is 2.2 eV. It takes the charge as a point, and hasn't been tested here at so high a charge, so what rests on that state is less sure than usual.", "The charges +2 and +1 are stable by 0.11 eV at most, which is within this method's error, so they may not all be stable. In the study in r²SCAN, the last hole at a charge of +5 is bound hardly more deeply, if at all, than one that traps itself in the perfect crystal, which gains 0.57 eV with its self-interaction avoided. So it may belong or pass to the host, and that charge may not be stable."]}, "run_times": ["HSE06 single point, with a search for lower states, in our DFT code (96 atoms): 19 s on one H200.", "HSE06 relaxation, with a search for lower states, in our DFT code (96 atoms): 15 s on one H200.", "HSE06 band edges of the host in our DFT code (12 atoms): 23 s on 16 vCPUs (AMD EPYC).", "HSE06 relaxation of the host's own cell in our DFT code (12 atoms): 108 s on 8 vCPUs (Intel Xeon).", "HSE06 band edges of the host in our DFT code (12 atoms): 85 s on 8 vCPUs (Intel Xeon).", "HSE06 relaxation, with a search for lower states, in our DFT code, 7 runs (96 atoms): 716 to 3,462 s each on 8 vCPUs (AMD EPYC, Intel Xeon).", "DD-RSH-CAM single point, with a search for lower states, in our DFT code (96 atoms): 39 s on one H200.", "DD-RSH-CAM relaxation, with a search for lower states, in our DFT code (96 atoms): 25 s on one H200.", "DD-RSH-CAM band edges of the host in our DFT code (12 atoms): 36 s on 16 vCPUs (AMD EPYC).", "DD-RSH-CAM relaxation of the host's own cell in our DFT code (12 atoms): 129 s on 8 vCPUs (AMD EPYC).", "DD-RSH-CAM band edges of the host in our DFT code (12 atoms): 186 s on 8 vCPUs (Intel Xeon).", "DD-RSH-CAM relaxation, with a search for lower states, in our DFT code, 7 runs (96 atoms): 1,546 to 8,783 s each on 8 vCPUs (AMD EPYC, Intel Xeon).", "HSE06 single point, with a search for lower states, in our DFT code (96 atoms): 426 s on 8 vCPUs (Intel Xeon).", "DD-RSH-CAM single point, with a search for lower states, in our DFT code (96 atoms): 681 s on 8 vCPUs (Intel Xeon).", "HSE06 single point of a reference in our DFT code, 2 runs (2 atoms): 6 to 10 s each on 8 vCPUs (AMD EPYC).", "r²SCAN single point, with a search for lower states, in our DFT code, 7 runs (96 atoms): 78 to 433 s each on 8 vCPUs (AMD EPYC, Intel Xeon).", "r²SCAN single point of a reference in our DFT code, 2 runs (2 atoms): 3 to 9 s each on 8 vCPUs (AMD EPYC).", "G₀W₀ of the host in our DFT code (12 atoms): 14 s on 16 vCPUs (AMD EPYC).", "G₀W₀ of a doped supercell in our DFT code, 4 runs (96 atoms): 197 to 373 s each on 16 vCPUs (Intel Xeon)."]}